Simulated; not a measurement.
{"formula": "Na2AgCuF8", "space_group": "P-1", "property": "electric field gradients and quadrupole couplings", "method": {"name": "r²SCAN", "program": "dft", "known_error": "In our tests on 74 crystals, 83 quadrupole couplings of various elements lay typically 10% from the measured ones, and within 25% four times in five, though small ones can be far off."}, "notes": ["The gradients are for atoms at rest. Vzz is the tensor's principal value of largest size. A coupling is the size of eQVzz/h, for the isotope's tabulated quadrupole moment Q (Stone, IAEA, INDC(NDS)-0833, 2021). A site's number counts its element's sites in the structure's order.", "The remaining notes are on the crystal's structure and ground state.", "In our tests on oxides and fluorides of Cu or Ag that is beyond divalent, the gap in r²SCAN was typically 45 to 65% narrower than HSE06's, which may itself be too wide."], "structure": {"cell": {"a": 4.802, "b": 4.868, "c": 7.153, "alpha": 83.43, "beta": 84.18, "gamma": 84.32}, "sites": [["Na", "2i", 0.4988, 0.4978, 0.259], ["Ag", "1a", 0, 0, 0], ["Cu", "1b", 0, 0, 0.5], ["F", "2i", 0.1658, 0.1939, 0.3052], ["F", "2i", 0.1685, 0.194, 0.7733], ["F", "2i", 0.2854, 0.7436, 0.4954], ["F", "2i", 0.3095, 0.7185, 0.9963]], "relaxed_in": "r²SCAN", "starting_structure": "a calculated one from the Alexandria database"}, "values": {"sites": {"Na": {"Vzz_1e21_V_per_m2": 0.38, "asymmetry": 0.21, "isotope": "23Na", "quadrupole_coupling_size_MHz": 0.946, "highest_NQR_line_MHz": 0.476}, "Ag": {"Vzz_1e21_V_per_m2": -21.5, "asymmetry": 0.02}, "Cu": {"Vzz_1e21_V_per_m2": -25.9, "asymmetry": 0.02, "Vzz_axis": "at 89° to its shortest bond (to F)", "isotope": "63Cu", "quadrupole_coupling_size_MHz": 138, "highest_NQR_line_MHz": 68.8}, "F1": {"Vzz_1e21_V_per_m2": 20.9, "asymmetry": 0.2}, "F2": {"Vzz_1e21_V_per_m2": 21.3, "asymmetry": 0.16}, "F3": {"Vzz_1e21_V_per_m2": 20.6, "asymmetry": 0.14}, "F4": {"Vzz_1e21_V_per_m2": 20.8, "asymmetry": 0.08}}}, "ground_state": {"method": "r²SCAN", "program": "dft", "energy_above_hull_meV_per_atom": 37, "magnetic_order": "none"}, "notes_on_the_results": {"notes": ["By Löwdin's projections, Cu's d orbitals hold 8.94 electrons, and dxy + dx²−y² − (dxz + dyz)/2 − dz² is −0.92, with z along the axis of Vzz. These counts move charge from anions to cations, so they compare only between sites with like neighbours, and to about 0.03 electron. A positive imbalance makes Vzz more positive, but uneven p orbitals, which aren't counted, often outweigh it."]}, "run_times": {"this_property": ["r²SCAN single point with electric field gradients (12 atoms, 240 k-points): 9 s on 16 vCPUs (Intel Xeon).", "r²SCAN single point (12 atoms, 240 k-points): 10 s on 16 vCPUs (AMD EPYC).", "Together these used 5.1 vCPU-minutes."]}}